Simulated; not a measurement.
{"formula": "Ca2ZnMnO5", "space_group": "Cmc2_1", "property": "spontaneous polarisation and its reversal", "method": {"name": "r²SCAN+U (U = 1.7 eV on Mn), by the Berry phase along a path from a relaxed non-polar structure, at 0 K", "program": "The DFT code, with our own scripts for that structure, the path, the branch and the barrier", "known_error": "In our tests on 22 ferroelectric phases, the polarisation at 0 K was typically 28% from the one measured at finite temperature and usually too high, by half or more in all five with barriers under 5 meV per atom. At worst it was 6.6 times the measured one in SrBi₂Ta₂O₉ and 3.5 times in Sn₂P₂S₆, or 1.9 and 2.3 times other published values, which we took up only after seeing those misses. No measurement tests the barrier or the field."}, "notes": ["The polarisation is the change from the reference, a non-polar structure halfway to the reversed crystal, on the one branch that the Berry phase follows over 10 points of a path from there to the crystal, which are interpolated and not relaxed. It is the charge that this route carries, and one that moves other atoms, or turns whole molecules, can give another size or the opposite sign.", "The reference was relaxed with its symmetry held, and is given with its own axes, origin and order of sites.", "The ideal field comes from the path's steepest slope of the energy against the polarisation, with the whole crystal turning over at once. Real crystals switch at far lower fields, by moving the walls between domains, if they don't break down first.", "Of three far references that were found, DFT was given only the one that a learned potential, PET-OMat, chose after relaxing each itself. No value here is the potential's.", "References were sought only in the crystal's primitive cell. An antipolar order that needs a larger cell wasn't tried, and could lie far lower, even below the crystal.", "The remaining notes are on the crystal's structure and ground state.", "In our tests on oxides, the gap in r²SCAN with a U missed measured ones by 0.5 eV on average, and was about as often too wide as too narrow.", "r²SCAN+U can choose the wrong magnetic order, or give one to a crystal that really has none."], "caution": "Some of these results are doubtful; see the notes after them.", "structure": {"cell": {"a": 3.092, "b": 13.151, "c": 10.286}, "sites": [["Ca", "4a", 0, 0.0853, 0], ["Ca", "4a", 0, 0.1344, 0.3587], ["Zn", "4a", 0, 0.4496, 0.2125], ["Mn", "4a", 0, 0.2263, 0.6311], ["O", "4a", 0, 0.0797, 0.6037], ["O", "4a", 0, 0.2637, 0.0067], ["O", "4a", 0, 0.2905, 0.2472], ["O", "4a", 0, 0.366, 0.6622], ["O", "4a", 0, 0.4978, 0.8813]], "relaxed_in": "r²SCAN+U (U = 1.7 eV on Mn)", "starting_structure": "a calculated one from the Alexandria database"}, "values": {"spontaneous_polarisation_μC_per_cm2": 60.5, "switching_barrier_upper_bound_meV_per_atom": 27.8, "polar_well_depth_upper_bound_meV_per_atom": 10.5, "ideal_switching_field_upper_bound_MV_per_cm": 30.9, "its_components_along_the_axes_μC_per_cm2": {"c": 60.5}, "quanta_between_branches_μC_per_cm2": {"c": 78.8}, "shifts_along_the_polarisation_Å": {"Ca1": 0.92, "Ca2": 0.09, "Zn": 0.85, "Mn": 0.01, "O1": -0.27, "O2": 0.1, "O3": -0.17, "O4": 0.33, "O5": 0.01}, "reference_band_gap_eV": 1.14, "reference_energy_above_the_crystal_meV_per_atom": 10.5, "reference_structure": {"space_group": "Cmcm", "cell": {"a": 3.096, "b": 13.947, "c": 9.118}, "sites": [["Ca", "8f", 0, 0.3793, 0.0301], ["Zn", "4c", 0, 0.0121, 0.25], ["Mn", "4c", 0, 0.7279, 0.25], ["O", "4a", 0, 0, 0], ["O", "4c", 0, 0.5928, 0.25], ["O", "4c", 0, 0.8668, 0.25], ["O", "8f", 0, 0.2226, 0.1166]]}}, "ground_state": {"method": "r²SCAN+U", "program": "dft", "energy_above_hull_meV_per_atom": 85, "magnetic_order": "ferromagnetic", "kind_of_order_is_decided_in_this_method": false}, "notes_on_the_results": {"notes": ["The shifts of the crystal's sites run from the reference to the crystal, and are measured from the mean of the O atoms. The largest shift in any direction is 1.03 Å, of Ca.", "The path has a hump, 41% of the way from the crystal to the reference. It may be far smaller or absent on a better path, and another route could be easier. Without the hump, the barrier would be the reference's own height.", "The path has a gap at every point that was calculated.", "The search went on to far references, which take a large shear, or a shift of over 1.2 Å for some atom or 0.56 Å as a root mean square. Their paths' values are printed only for comparison, since a real crystal may well not switch by so long a route.", "A far one, in space group Cccm, lies 106 meV per atom above the crystal. Its unrelaxed path's barrier is 120 meV per atom, and it carries 60.5 μC/cm².", "The remaining notes are on the crystal's structure and ground state.", "The magnetic order is undecided, since the lowest states are too close to rank with confidence.", "The gap depends on the order: in r²SCAN+U and on the same k-points, another state, with opposed spins and no net moment, has a gap that is 0.06 eV wider."]}, "run_times": {"this_property": ["r²SCAN+U relaxation, 5 runs (18 atoms, spin-polarised): from 11 s (81 k-points, 2 steps) to 31 s (81 k-points, 8 steps) on 16 vCPUs (AMD EPYC), summing to 94 s.", "r²SCAN+U single point (18 atoms, 180 k-points, spin-polarised): 13 s on 16 vCPUs (AMD EPYC).", "r²SCAN+U single point with band energies, 4 runs (18 atoms, 180 k-points, spin-polarised): from 15 s (bands at 33 k-points) to 33 s (bands at 215 k-points) on 16 vCPUs (AMD EPYC), summing to 94 s.", "r²SCAN+U single point with Berry-phase polarisation, 22 runs (18 atoms, 192 k-points, spin-polarised): 12 to 50 s each on 16 vCPUs, summing to 8.9 min.", "The learned potential PET-OMat, screening of polarisation-switching paths (18 atoms, 3 paths): 15 s on 4 vCPUs (Intel Xeon).", "Together these used 3.3 vCPU-hours."]}}